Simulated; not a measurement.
{"material": "amorphous SiO₂/largely crystalline HfO₂ with an oxide layer of 50% Dy and 50% Sr", "family": "dipole layers between amorphous silica and largely crystalline hafnia", "design": {"dopant": "Dy", "codopant": "Sr", "share": 50}, "added_cations_1e14_per_cm2": {"Dy": 3.63, "Sr": 3.63}, "method": "Learned potentials made this structure. NEP89 quenched the two films, and PET-MAD relaxed them, and then, with every mass set to 25 u, melted the middle of the stack at 5000 K, held it at 3200 K for 4.5 ps, cooled it to 1400 K in 9 ps and then to 100 K, and relaxed it. r²SCAN in our DFT code at 500 eV (PAW, Γ point, dipole correction) then relaxed it for up to 12 steps, towards 0.12 eV/Å. Atoms tagged 0 stayed where the potentials put them, and those tagged 2 moved as one body. The undoped stacks' and crystalline oxides' values were calculated beforehand in our DFT code, with the same PAW files. A threshold shift is the vacuum step of a blank, which is the same stack with a layer of HfO₂, less this stack's. The learned potential is poor for open 4f shells, so it melted Y in place of Dy, and only the DFT relaxation tells the two apart. There Dy is trivalent, with its 4f electrons held in the core, so their levels are left out of the gap.", "check_against_measurements": "This method missed its check: for six elements, differences between mean shifts were 0.32 V off, where 0.25 was allowed and predicting no change gives 0.44. That supports a large change's direction, and not its size. The other quantities are unchecked. Measured with Dy alone, in other stacks: about −0.25 V from a 1 nm cap, of which an unknown share reached the interface (Van Elshocht et al., Journal of Vacuum Science and Technology B 27, 209, 2009). Measured with Sr alone, in other stacks: the most negative of five caps of unknown dose (Kirsch et al., Applied Physics Letters, 2008), whose shifts were 0.25 to 0.6 V in size (Sivasubramani et al., VLSI Symposium 2007).", "limits": "There is no silicon channel, gate metal or fixed charge, and the layer was put at the interface by hand. The potentials have no explicit long-range electrostatics. PET-MAD's energies favour large dipoles more than r²SCAN's do, so it probably exaggerates differences between layers. The slab's free faces can set its gap. The melt's height is fixed by an assumed volume for each oxide, which the added thickness mostly repeats.", "note": "This is one small glass. Its step scatters from glass to glass by 0.6 to 1.2 V, depending on the layer, so only the mean of many is a prediction. A state's shares are as our DFT code divides it among the atoms, and another division would give other shares.", "caution": "Some of these results are doubtful; see the notes after them.", "zero_of_the_shifts": "The blank only adds HfO₂ to HfO₂, which should shift nothing, yet its vacuum step lies 0.26 ± 0.05 V from that of the stack with no layer, for an unknown cause. So the zero of these shifts is unsure by about that much, and those from the blank were mostly more negative than the measured ones.", "threshold_shift_of_all_cells_V": {"mean": -0.905, "standard_error": 0.085, "cells": 127, "mean_from_the_stack_with_no_layer": -0.65}, "r2SCAN": {"vacuum_step_hafnia_less_silica_eV": -0.652, "slab_gap_eV": 3.718, "highest_filled_state_shares": {"Si": 0.0, "O": 0.92, "Hf": 0.07, "Dy": 0.0, "Sr": 0.01}, "lowest_empty_state_shares": {"Si": 0.05, "O": 0.49, "Hf": 0.4, "Dy": 0.02, "Sr": 0.04}, "threshold_shift_V": 0.031, "largest_force_left_eV_per_angstrom": 0.04, "dopants": {"Dy": {"effective_coordination_number": 5.53, "oxygen_bond_angstrom": 2.254, "share_of_its_oxygens_on_Si": 0.5, "share_of_its_oxygens_on_Hf": 0.56}, "Sr": {"effective_coordination_number": 5.1, "oxygen_bond_angstrom": 2.56, "share_of_its_oxygens_on_Si": 0.61, "share_of_its_oxygens_on_Hf": 0.39}}, "Si_O_Si_bridges": 41, "oxygens_on_one_Si": 14, "O_O_bonds": 0}, "structure_from_the_learned_potentials": {"cell_angstrom": [10.5, 10.5, 29.0], "elements": "Si O O Si Si O O O O Si O O O Si O Si O Si O O O O Si O Si Si Si Si O O Si O O O Si Si Si Si O O O O Si O O O Si O O O O O O O O Si O O O O O O O O O Si O Si O Si O Si O O O Hf O O Hf O Hf Hf Hf O O Hf Hf O Hf O O O Hf O Hf O O O O O Hf Hf O O Hf O Hf O O O O O O Hf Hf O O Hf O O O O O Hf O Hf O O O Hf O Hf O O O Hf Hf O O Hf O O O O O Dy Dy O O O Sr O O O O Dy Sr Dy Sr O O Sr", "tags": "011110101110101011011100011100110011010010000101001111111101111000100001212211212121211222211211112122212211112111122122121122222212211212112121111111111111111111", "positions_angstrom": [[6.169, 8.598, 8.404], [0.187, 9.96, 11.865], [9.575, 3.033, 9.805], [9.93, 9.603, 10.499], [10.165, 0.067, 13.349], [3.147, 6.063, 6.644], [1.223, 6.773, 11.346], [7.966, 6.501, 5.901], [5.314, 8.345, 9.76], [0.037, 5.929, 12.19], [4.128, 4.776, 13.689], [3.481, 0.656, 8.064], [0.538, 0.828, 18.204], [1.668, 5.991, 7.335], [7.204, 4.134, 10.288], [1.436, 3.488, 6.035], [4.813, 0.465, 10.121], [3.409, 3.59, 12.875], [7.749, 8.847, 8.595], [2.266, 8.867, 20.279], [4.612, 2.993, 11.722], [2.835, 8.728, 10.163], [9.06, 3.06, 6.381], [9.16, 4.525, 7.026], [2.323, 1.757, 8.252], [8.719, 3.991, 10.803], [6.443, 8.881, 15.62], [1.603, 7.698, 10.011], [2.502, 4.258, 5.022], [5.231, 5.897, 5.244], [8.338, 7.53, 9.344], [0.271, 4.464, 13.005], [0.892, 1.212, 8.774], [1.892, 6.64, 8.814], [6.189, 5.431, 10.415], [9.76, 3.181, 13.394], [6.396, 6.218, 6.388], [4.302, 9.378, 10.525], [6.425, 4.864, 7.326], [9.197, 1.808, 7.414], [9.974, 6.978, 13.269], [5.918, 7.503, 7.244], [6.14, 3.351, 6.749], [2.119, 2.193, 6.7], [5.834, 2.175, 7.818], [3.055, 2.855, 9.273], [3.899, 4.96, 5.672], [9.296, 3.122, 14.935], [10.445, 3.09, 5.441], [4.702, 3.563, 6.0], [6.041, 8.905, 14.066], [2.611, 4.222, 11.53], [0.404, 8.709, 9.548], [10.445, 1.729, 13.146], [4.384, 9.287, 12.096], [3.758, 3.731, 10.458], [4.753, 4.86, 9.809], [9.286, 0.402, 9.745], [7.493, 2.953, 5.866], [5.986, 5.947, 11.906], [9.472, 5.434, 10.996], [8.812, 8.309, 10.766], [7.67, 0.929, 18.087], [9.209, 6.753, 8.232], [0.376, 6.528, 6.414], [5.028, 0.92, 8.483], [7.082, 6.556, 9.632], [9.854, 1.72, 8.897], [5.696, 10.062, 7.983], [9.309, 6.097, 6.784], [1.32, 4.409, 7.395], [4.003, 7.491, 16.869], [7.486, 10.228, 22.16], [7.707, 3.531, 18.226], [2.233, 2.492, 23.926], [5.737, 3.863, 22.45], [5.679, 6.358, 19.992], [3.927, 6.189, 17.871], [3.988, 6.447, 23.553], [3.919, 0.666, 18.334], [2.236, 3.862, 22.452], [2.182, 10.173, 18.736], [9.236, 9.114, 22.453], [6.439, 2.316, 14.384], [5.739, 5.302, 23.976], [5.833, 10.193, 18.516], [0.554, 7.416, 19.82], [7.485, 7.702, 21.969], [0.488, 6.449, 23.553], [0.484, 7.701, 21.968], [9.236, 7.743, 23.926], [5.64, 8.907, 20.211], [7.574, 6.198, 16.078], [5.738, 0.052, 23.976], [2.183, 4.744, 18.238], [7.969, 8.273, 15.682], [9.25, 6.368, 19.995], [9.255, 3.625, 20.308], [2.233, 7.742, 23.928], [7.343, 6.154, 14.111], [2.236, 9.113, 22.454], [7.488, 6.448, 23.552], [3.981, 7.701, 21.97], [9.265, 1.061, 20.114], [0.486, 1.199, 23.55], [0.486, 10.226, 22.162], [0.496, 2.289, 19.852], [2.335, 6.327, 19.994], [0.38, 3.541, 18.279], [8.605, 10.123, 13.33], [0.482, 2.45, 21.966], [2.981, 7.652, 15.681], [3.888, 8.644, 18.09], [9.353, 4.977, 18.475], [7.455, 7.454, 19.839], [9.236, 0.052, 23.976], [3.98, 2.45, 21.967], [7.57, 2.287, 19.83], [0.488, 4.978, 22.163], [2.237, 0.051, 23.977], [7.482, 6.182, 18.198], [5.734, 2.493, 23.922], [2.185, 3.556, 20.264], [3.989, 7.41, 19.895], [2.239, 5.3, 23.978], [3.987, 1.199, 23.551], [9.234, 2.493, 23.922], [3.987, 4.977, 22.163], [5.734, 7.743, 23.924], [9.237, 3.864, 22.45], [5.791, 3.55, 20.294], [7.487, 1.2, 23.549], [3.986, 10.226, 22.163], [9.33, 5.54, 16.47], [0.48, 8.823, 18.274], [5.736, 9.114, 22.452], [3.981, 2.208, 19.845], [7.482, 2.453, 21.966], [2.196, 1.051, 20.156], [9.279, 10.127, 18.729], [9.238, 5.302, 23.976], [9.299, 8.874, 20.322], [7.487, 4.979, 22.16], [0.585, 6.132, 18.246], [8.506, 3.396, 12.33], [7.544, 2.475, 16.138], [5.721, 4.749, 18.412], [2.945, 2.343, 13.726], [5.98, 10.186, 16.421], [5.838, 1.117, 19.914], [4.239, 7.255, 13.386], [0.462, 10.047, 14.635], [3.913, 3.484, 18.34], [5.581, 7.555, 16.308], [2.07, 4.434, 16.398], [7.996, 8.048, 13.113], [0.474, 7.61, 15.683], [6.287, 4.325, 13.621], [1.328, 2.38, 15.618], [6.451, 4.506, 16.086], [7.549, 8.927, 18.456], [5.056, 0.783, 13.223]]}, "structure_after_r2SCAN": {"cell_angstrom": [10.5, 10.5, 29.0], "elements": "Si O O Si Si O O O O Si O O O Si O Si O Si O O O O Si O Si Si Si Si O O Si O O O Si Si Si Si O O O O Si O O O Si O O O O O O O O Si O O O O O O O O O Si O Si O Si O Si O O O Hf O O Hf O Hf Hf Hf O O Hf Hf O Hf O O O Hf O Hf O O O O O Hf Hf O O Hf O Hf O O O O O O Hf Hf O O Hf O O O O O Hf O Hf O O O Hf O Hf O O O Hf Hf O O Hf O O O O O Dy Dy O O O Sr O O O O Dy Sr Dy Sr O O Sr", "tags": "011110101110101011011100011100110011010010000101001111111101111000100001212211212121211222211211112122212211112111122122121122222212211212112121111111111111111111", "positions_angstrom": [[6.169, 8.598, 8.404], [0.376, 9.983, 11.722], [9.654, 3.078, 9.752], [10.028, 9.639, 10.41], [10.427, 0.185, 13.197], [3.147, 6.063, 6.644], [1.352, 6.865, 11.281], [7.966, 6.501, 5.901], [5.37, 8.406, 9.811], [0.187, 6.006, 12.115], [4.283, 4.836, 13.628], [3.481, 0.656, 8.064], [1.021, 1.096, 17.872], [1.668, 5.991, 7.335], [7.31, 4.17, 10.238], [1.436, 3.488, 6.035], [4.848, 0.526, 10.108], [3.544, 3.679, 12.806], [7.749, 8.847, 8.595], [2.738, 9.135, 19.96], [4.691, 3.03, 11.634], [2.894, 8.805, 10.022], [9.06, 3.06, 6.381], [9.16, 4.525, 7.026], [2.323, 1.757, 8.252], [8.831, 4.067, 10.746], [6.794, 9.037, 15.347], [1.667, 7.774, 9.937], [2.502, 4.258, 5.022], [5.231, 5.897, 5.244], [8.358, 7.545, 9.33], [0.441, 4.548, 12.898], [0.892, 1.212, 8.774], [1.892, 6.64, 8.814], [6.228, 5.408, 10.325], [9.982, 3.228, 13.241], [6.396, 6.218, 6.388], [4.316, 9.456, 10.509], [6.425, 4.864, 7.326], [9.197, 1.808, 7.414], [10.2, 7.078, 13.203], [5.918, 7.503, 7.244], [6.14, 3.351, 6.749], [2.119, 2.193, 6.7], [5.834, 2.175, 7.818], [3.055, 2.869, 9.248], [3.899, 4.96, 5.672], [9.568, 3.12, 14.793], [10.445, 3.09, 5.441], [4.702, 3.563, 6.0], [6.314, 9.029, 13.814], [2.732, 4.326, 11.473], [0.463, 8.756, 9.42], [10.688, 1.82, 12.885], [4.293, 9.402, 12.078], [3.82, 3.753, 10.385], [4.833, 4.816, 9.656], [9.277, 0.42, 9.736], [7.493, 2.953, 5.866], [5.941, 5.909, 11.791], [9.583, 5.518, 10.939], [8.919, 8.343, 10.7], [8.107, 1.148, 17.801], [9.209, 6.753, 8.232], [0.376, 6.528, 6.414], [5.028, 0.92, 8.483], [7.093, 6.587, 9.599], [9.854, 1.72, 8.897], [5.696, 10.062, 7.983], [9.309, 6.097, 6.784], [1.32, 4.409, 7.395], [4.402, 7.72, 16.615], [7.972, 10.504, 21.834], [8.155, 3.762, 17.918], [2.718, 2.768, 23.6], [6.222, 4.139, 22.124], [6.145, 6.616, 19.668], [4.347, 6.421, 17.606], [4.474, 6.723, 23.227], [4.41, 0.91, 18.025], [2.722, 4.138, 22.127], [2.662, 10.428, 18.415], [9.721, 9.39, 22.127], [6.58, 2.409, 14.221], [6.224, 5.578, 23.65], [6.311, 10.428, 18.239], [1.012, 7.679, 19.508], [7.97, 7.978, 21.643], [0.974, 6.725, 23.227], [0.969, 7.977, 21.642], [9.722, 8.019, 23.6], [6.114, 9.159, 19.892], [8.0, 6.325, 15.747], [6.223, 0.328, 23.65], [2.645, 5.007, 17.937], [8.31, 8.4, 15.364], [9.71, 6.626, 19.68], [9.733, 3.892, 19.978], [2.719, 8.018, 23.602], [7.605, 6.259, 13.812], [2.721, 9.389, 22.128], [7.973, 6.724, 23.226], [4.466, 7.977, 21.644], [9.745, 1.324, 19.783], [0.972, 1.475, 23.225], [0.972, 10.502, 21.836], [0.974, 2.544, 19.539], [2.781, 6.591, 19.706], [0.843, 3.78, 17.955], [8.86, 10.295, 13.225], [0.968, 2.726, 21.64], [3.358, 7.885, 15.448], [4.316, 8.888, 17.801], [9.802, 5.214, 18.164], [7.924, 7.691, 19.515], [9.722, 0.328, 23.65], [4.465, 2.726, 21.641], [8.037, 2.542, 19.524], [0.973, 5.254, 21.837], [2.722, 0.327, 23.651], [7.957, 6.418, 17.868], [6.219, 2.769, 23.596], [2.654, 3.817, 19.939], [4.441, 7.656, 19.601], [2.724, 5.576, 23.652], [4.472, 1.475, 23.225], [9.719, 2.769, 23.596], [4.472, 5.253, 21.837], [6.219, 8.019, 23.598], [9.722, 4.14, 22.124], [6.266, 3.81, 19.969], [7.972, 1.476, 23.223], [4.471, 10.502, 21.837], [9.764, 5.693, 16.132], [0.951, 9.08, 17.952], [6.221, 9.39, 22.126], [4.455, 2.456, 19.525], [7.967, 2.729, 21.64], [2.671, 1.308, 19.829], [9.761, 10.378, 18.414], [9.723, 5.578, 23.65], [9.796, 9.14, 19.998], [7.973, 5.255, 21.834], [1.026, 6.392, 17.93], [8.671, 3.464, 12.264], [7.786, 2.547, 15.91], [6.171, 5.0, 18.105], [3.054, 2.441, 13.656], [6.419, 10.379, 16.134], [6.31, 1.37, 19.616], [4.431, 7.318, 13.221], [0.759, 10.189, 14.463], [4.372, 3.72, 18.02], [5.972, 7.736, 16.074], [2.489, 4.739, 16.103], [8.287, 8.212, 12.964], [0.851, 7.784, 15.501], [6.431, 4.429, 13.515], [1.533, 2.654, 15.582], [6.814, 4.67, 15.837], [8.041, 9.16, 18.143], [5.095, 0.862, 13.21]]}, "notes_on_the_results": {"known_limit": "Where our DFT code holds a lanthanide's 4f shell in the core, it uses pslibrary's PAW files with an added f projector. That projector was set by agreement with VASP, so a repeat in VASP isn't wholly independent. "}, "run_times": ["melt and quench of 2 cells with the learned potential PET-MAD, 64 runs (162 atoms): 2,756 to 5,917 s each on 4 vCPUs (AMD EPYC, Intel Xeon).", "r²SCAN relaxation in our DFT code, 128 runs (162 atoms): 117 to 657 s each on 16 vCPUs (AMD EPYC, Intel Xeon).", "HSE06 single point in our DFT code, 3 runs (162 atoms): 577 to 1,061 s each on 16 vCPUs (AMD EPYC, Intel Xeon)."]}